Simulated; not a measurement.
{"formula": "VPdAsO", "space_group": "P4/nmm", "property": "relaxed structure and formation energy", "method": {"name": "r²SCAN", "program": "our DFT code", "known_error": "On magnetic metals in our tests, it missed measured formation enthalpies by 0.08 eV per atom and volumes by 2% on average. Its competing phases and elements may have used any of our builds. Put on one zero, their energies agreed within 0.13 meV per atom in nine of ten, but about one magnetic run in fifty ended in another state."}, "notes": ["The hull is built from a list of measured and predicted phases of these elements, in the same method. Most of those were relaxed by a learned potential and then loosely by DFT, which in a few left the potential's cell as it was.", "In our tests the cohesive energies of 22 transition metals missed by 0.4 eV per atom on average, and a compound carries its elements' errors in proportion.", "The states at the Fermi level are averaged over about 0.1 eV.", "Our list of phases has no other structure of this formula, so none was compared.", "r²SCAN can give a metal moments that are too large, or that the real one lacks, and can choose the wrong order."], "values": {"formation_energy_eV_per_atom": -0.956, "energy_above_hull_meV_per_atom": 412, "cohesive_energy_eV_per_atom": 4.58, "band_gap_eV": 0.0, "states_at_fermi_level_per_eV_per_atom": 0.67, "unenhanced_sommerfeld_coefficient_mJ_per_K2_per_mol_of_atoms": 1.58, "density_g_per_cm3": 6.87, "volume_Å3_per_atom": 15.0, "magnetic_order": "antiferromagnetic", "kind_of_order_is_decided_in_this_method": true, "net_moment_μB_per_formula_unit": 0.0, "dimensions_of_bonding": 3, "is_polar": false, "nearest_neighbours_Å": {"V–O": 2.03, "Pd–As": 2.55}, "neighbours": {"V": "4 O at 2.03 Å, 4 V at 3.14 Å and 4 As at 3.17 Å [VO₄As₄ square antiprism; 1 more As at 3.65 Å]", "Pd": "4 As at 2.55 Å and 4 Pd at 2.57 Å [PdAs₄ tetrahedron, angles 91 to 119°]", "As": "4 Pd at 2.55 Å and 4 V at 3.17 Å", "O": "4 V at 2.03 Å"}, "lowest_mixture_of_other_formulas": [{"formula": "V2O3", "space_group": "C2/c", "share_of_atoms": 0.417, "formation_energy_eV_per_atom": -2.653, "structure_is_from": "the Materials Project"}, {"formula": "Pd7As3", "space_group": "R-3", "share_of_atoms": 0.303, "formation_energy_eV_per_atom": -0.376, "structure_is_by_analogy": true}, {"formula": "VAs", "space_group": "Cmcm", "share_of_atoms": 0.167, "formation_energy_eV_per_atom": -0.658, "structure_is_from": "the Materials Project"}, {"formula": "PdAs2", "space_group": "Pa-3", "share_of_atoms": 0.114, "formation_energy_eV_per_atom": -0.345, "structure_is_from": "the Materials Project"}], "energy_above_that_mixture_meV_per_atom": 412}, "structure": {"origin_choice": 2, "cell": {"a": 3.637, "c": 9.072}, "sites": [["V", "2c", 0.25, 0.25, 0.4008], ["Pd", "2a", 0.75, 0.25, 0], ["As", "2c", 0.25, 0.25, 0.8028], ["O", "2b", 0.75, 0.25, 0.5]], "relaxed_in": "r²SCAN", "before_relaxation": {"source": "a calculated one from the Open Quantum Materials Database", "space_group": "P4/nmm", "origin_choice": 2, "cell": {"a": 3.855, "c": 8.133}, "sites": [["V", "2c", 0.25, 0.25, 0.3952], ["Pd", "2a", 0.75, 0.25, 0], ["As", "2c", 0.25, 0.25, 0.803], ["O", "2b", 0.75, 0.25, 0.5]]}}, "repeats": [{"of": "relaxation and ground state", "report": ["VASP relaxed VPdAsO again in r²SCAN, from our DFT code's structure but with its own starting spins, with VASP's own PAW files and energies of the elements. Our DFT code's values are in brackets.", "It has space group P4/nmm, with a = 3.639 Å (3.637 Å), c = 9.066 Å (9.072 Å), and no atom shifted by more than 0.003 Å within the cell.", "Formation energy: −0.968 eV per atom (−0.956).", "Volume: 15.00 Å³ per atom (15.00).", "Gap: 0.00 eV (0.00).", "Net moment: 0.00 μB per formula unit (0.00).", "Largest site moment: 1.75 μB (1.75).", "Magnetism: antiferromagnetic, with no net moment. Spins are parallel out to 7.28 Å, and opposed in all of the V–V pairs at 7.71 Å and in none at 7.93 Å. The spins form (001) layers 1.8 to 7.3 Å apart, two up and two down. The moments within atomic spheres, whose radii are about 0.4 of each atom's shortest bond and so grow with it, are V ±1.75, O ±0.06 μB.", "This is the lowest state found from eight collinear starts. On the structure relaxed from parallel spins, rougher runs with fewer k-points give the states these energies in meV per V, by the share of V–V pairs that are opposed: this order (none at 3.15 Å, none at 3.66 Å and all at 7.57 Å), −11.3; parallel, 0; half at 3.15 Å, half at 3.66 Å and half at 7.57 Å, +5.3; 1/4 at 3.15 Å, half at 3.66 Å and 3/4 at 7.57 Å, +11.3; all at 3.15 Å, none at 3.66 Å and all at 7.57 Å, +11.6. With each relaxed and with the full k-points, this state lies 14.6 meV per V below parallel spins. The list leaves out further states, from +20 up."], "run_times": {"this_calculation": ["The learned potential PET-OMat, finite-difference Hessian to precondition DFT's relaxation, 3 runs: from 10 s (16 atoms) to 11 s (8 atoms) on 4 vCPUs (AMD EPYC), summing to 31 s."]}}], "notes_on_the_results": {"notes": ["DFT reaches this structure both by itself and after a learned potential has taken the relaxation's first steps. No distortion of lower symmetry was looked for, except any that an order of spins or orbitals brings, so the crystal may be unstable against one.", "Through its 4 As and 4 O, V shares faces with 4 V, edges with 4 V and 4 Pd, and corners with 4 V and 8 Pd. Through its 4 As, Pd shares edges with 4 V and 4 Pd, and corners with 8 V and 4 Pd (Pd–As–Pd 91°).", "The formation energy is relative to bcc V, fcc Pd (ferromagnetic in r²SCAN, unlike the real metal; the moments lower that metal by about 10 meV per Pd atom), black As (not its usual form) and O₂ molecules."]}, "run_times": {"relaxation_and_ground_state": ["The learned potential PET-OMat, first guess at the structure, which DFT may not use (8 atoms): 10 s on 4 vCPUs (AMD EPYC).", "Our DFT code, r²SCAN single point, 15 runs: from 8 s (8 atoms, 72 k-points, spin-polarised) to 30 s (16 atoms, 128 k-points, spin-polarised, light settings) on 4 vCPUs (AMD EPYC), summing to 3.6 min.", "Our DFT code, r²SCAN single point, 5 runs (spin-polarised): from 10 s (16 atoms, 128 k-points, light settings) to 23 s (32 atoms, 64 k-points, light settings) on 16 vCPUs (AMD EPYC), summing to 76 s.", "Our DFT code, r²SCAN relaxation, 4 runs (spin-polarised): from 16 s (8 atoms, 294 k-points, 8 steps) to 25 s (16 atoms, 196 k-points, 6 steps) on 16 vCPUs (AMD EPYC), summing to 76 s.", "Our DFT code, r²SCAN relaxation, 2 runs (8 atoms, 128 k-points, spin-polarised): 13 s (2 steps) and 38 s (10 steps) on 4 vCPUs (AMD EPYC).", "Our DFT code, r²SCAN single point with band energies (16 atoms, 392 k-points, bands at 124 k-points, spin-polarised): 43 s on 16 vCPUs (AMD EPYC).", "Together these used 71 vCPU-minutes."]}}